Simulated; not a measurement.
{"formula": "Na2Co(HPO3)2", "space_group": "P2_12_12_1", "property": "electric field gradients and quadrupole couplings", "method": {"name": "r²SCAN+U (U = 2.3 eV on Co)", "program": "dft", "known_error": "In our tests on 74 crystals, none a known magnet or with a U, 83 quadrupole couplings lay typically 10% from the measured ones, but small ones can be far off, and in four salts with nearly degenerate d orbitals Fe's Mössbauer splittings were mostly 1.6 to 3 times too large."}, "notes": ["The gradients are for atoms at rest. Vzz is the tensor's principal value of largest size. A coupling is the size of eQVzz/h, for the isotope's tabulated quadrupole moment Q (Stone, IAEA, INDC(NDS)-0833, 2021). A site's number counts its element's sites in the structure's order.", "The gradients are those of the magnetic state, whose order, uneven filling of the orbitals or slight distortion can give a site a gradient or an asymmetry that the structure's symmetry forbids. Where it makes a site's atoms differ, the largest is given. An NQR line leaves out the hyperfine field of that order, which would split it.", "Our tests had no ²H. Where water or a CH₃, NH₃ or NH₄ group turns, a measured coupling is an average, and can be far smaller.", "The remaining notes are on the crystal's structure and ground state.", "In our tests on oxides, the gap in r²SCAN with a U missed measured ones by 0.5 eV on average, and was about as often too wide as too narrow.", "r²SCAN+U can choose the wrong magnetic order, or give one to a crystal that really has none.", "With a U, an order of the d orbitals can distort a crystal far more than it really does."], "caution": "Some of these results are doubtful; see the notes after them.", "values": {"sites": {"Na1": {"Vzz_1e21_V_per_m2": 1.37, "asymmetry": 0.89, "Vzz_axis": "at 87° to its shortest bond (to O)", "isotope": "23Na", "quadrupole_coupling_size_MHz": 3.43, "highest_NQR_line_MHz": 1.93}, "Na2": {"Vzz_1e21_V_per_m2": 1.06, "asymmetry": 0.69, "Vzz_axis": "at 85° to its shortest bond (to O)", "isotope": "23Na", "quadrupole_coupling_size_MHz": 2.66, "highest_NQR_line_MHz": 1.43}, "Co": {"Vzz_1e21_V_per_m2": 8.93, "asymmetry": 0.62, "isotope": "59Co", "quadrupole_coupling_size_MHz": 90.7, "highest_NQR_line_MHz": 18.6}, "H1": {"Vzz_1e21_V_per_m2": 1.77, "asymmetry": 0.03, "isotope": "2H", "quadrupole_coupling_size_MHz": 0.122, "highest_NQR_line_MHz": 0.093}, "H2": {"Vzz_1e21_V_per_m2": 1.72, "asymmetry": 0.01, "isotope": "2H", "quadrupole_coupling_size_MHz": 0.119, "highest_NQR_line_MHz": 0.089}, "P1": {"Vzz_1e21_V_per_m2": -0.41, "asymmetry": 0.41}, "P2": {"Vzz_1e21_V_per_m2": -0.38, "asymmetry": 0.69}, "O1": {"Vzz_1e21_V_per_m2": 7.63, "asymmetry": 0.42, "isotope": "17O", "quadrupole_coupling_size_MHz": 4.72, "highest_NQR_line_MHz": 1.37}, "O2": {"Vzz_1e21_V_per_m2": 8.34, "asymmetry": 0.24, "isotope": "17O", "quadrupole_coupling_size_MHz": 5.16, "highest_NQR_line_MHz": 1.53}, "O3": {"Vzz_1e21_V_per_m2": 7.7, "asymmetry": 0.4, "isotope": "17O", "quadrupole_coupling_size_MHz": 4.77, "highest_NQR_line_MHz": 1.39}, "O4": {"Vzz_1e21_V_per_m2": 8.36, "asymmetry": 0.07, "isotope": "17O", "quadrupole_coupling_size_MHz": 5.17, "highest_NQR_line_MHz": 1.55}, "O5": {"Vzz_1e21_V_per_m2": 8.07, "asymmetry": 0.4, "isotope": "17O", "quadrupole_coupling_size_MHz": 4.99, "highest_NQR_line_MHz": 1.45}, "O6": {"Vzz_1e21_V_per_m2": 8.26, "asymmetry": 0.2, "isotope": "17O", "quadrupole_coupling_size_MHz": 5.11, "highest_NQR_line_MHz": 1.52}}}, "structure": {"cell": {"a": 5.398, "b": 9.114, "c": 12.054}, "sites": [["Na", "4a", 0.2294, 0.0252, 0.4043], ["Na", "4a", 0.2472, 0.4236, 0.2815], ["Co", "4a", 0.2452, 0.1152, 0.1616], ["H", "4a", 0.2408, 0.753, 0.4213], ["H", "4a", 0.2491, 0.7626, 0.0676], ["P", "4a", 0.2348, 0.2501, 0.6838], ["P", "4a", 0.2454, 0.6237, 0.4839], ["O", "4a", 0.0088, 0.5392, 0.4559], ["O", "4a", 0.0178, 0.8203, 0.7943], ["O", "4a", 0.0271, 0.4624, 0.9451], ["O", "4a", 0.0477, 0.6529, 0.2183], ["O", "4a", 0.2403, 0.3305, 0.1055], ["O", "4a", 0.2467, 0.9044, 0.2323]], "relaxed_in": "r²SCAN+U (U = 2.3 eV on Co)", "starting_structure": "a measured one from the Crystallography Open Database"}, "ground_state": {"method": "r²SCAN+U", "program": "dft", "energy_above_hull_meV_per_atom": 12, "magnetic_order": "antiferromagnetic"}, "notes_on_the_results": {"notes": ["Where the asymmetry is near 1, Vzz's sign and axis say little.", "The remaining notes are on the crystal's structure and ground state.", "The crystal's relaxation began in space group Pnma with 52 atoms in the primitive cell, and didn't keep that symmetry.", "The lowest calculated mixture of competing phases rests on the fitted energy of Co, with which that metal's compounds are usually off by 0.1 eV for each of its atoms, and seldom by over 0.3. Alloys and other metal-rich compounds of Co are left out in r²SCAN+U, and one of them might lower the mixture.", "The electrons with a U may settle in several states, and this is the lowest that a search found in this cell."]}, "run_times": {"this_property": ["r²SCAN+U single point with electric field gradients (52 atoms, 60 k-points, spin-polarised): 2.0 min on 16 vCPUs (AMD EPYC)."]}}